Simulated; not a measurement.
{"material": "amorphous Ge₃₉Te₃₃Se₂₈", "nominal_atomic_percent": {"Ge": 39.0, "Se": 28.0, "Te": 33.0}, "how_its_cells_were_made": "A learned potential (a NEP) cooled 6 melts of about 100 atoms (starting temperature 1200 K) at 0.7 K/ps, under 0.3 GPa, and another, PET-MAD, annealed them. VASP, in r²SCAN+rVV10 without spin, then relaxed each glass's atoms and volume at 0 K. The melts were cooled under a load, which was chosen to bring six trial glasses near their measured densities. So fast a quench leaves more disorder than a real glass has, and the composition may really crystallise or unmix.", "cell": "Number 6 of 6. One cell's values scatter about the glass's.", "atoms_in_the_cell": {"Ge": 39, "Se": 28, "Te": 33}, "structure": {"method": "A learned potential's quench, last relaxed in r²SCAN+rVV10 by our DFT code.", "cubic_cell_side_angstrom": 14.417, "positions_angstrom": {"Ge": [[5.65, 8.01, 6.81], [13.11, 6.59, 4.31], [12.81, 3.36, 0.14], [4.77, 10.46, 6.52], [12.37, 6.49, 0.76], [2.21, 10.11, 12.75], [7.38, 9.38, 12.97], [3.64, 11.08, 1.01], [12.92, 0.93, 6.06], [4.98, 6.22, 2.96], [8.97, 10.1, 5.89], [1.8, 3.18, 4.5], [9.7, 2.66, 6.47], [13.89, 13.74, 0.53], [8.82, 11.68, 12.58], [14.12, 9.46, 9.4], [14.09, 10.21, 0.4], [11.82, 11.4, 6.79], [2.23, 9.42, 8.9], [7.6, 7.16, 9.94], [9.16, 6.24, 6.66], [12.69, 13.58, 7.79], [1.5, 13.31, 6.3], [10.7, 8.38, 12.41], [9.2, 13.34, 8.15], [5.1, 2.56, 3.2], [1.49, 5.02, 2.62], [5.24, 2.75, 10.38], [2.75, 1.66, 8.82], [8.4, 0.62, 11.66], [8.43, 0.09, 0.81], [3.75, 14.19, 3.66], [6.81, 9.08, 2.34], [6.83, 3.43, 1.7], [13.31, 3.41, 6.23], [0.47, 3.34, 11.37], [6.56, 3.02, 13.71], [5.45, 10.42, 10.79], [6.69, 11.57, 2.96]], "Se": [[6.79, 9.23, 8.92], [14.27, 13.93, 4.65], [7.07, 5.69, 8.15], [10.73, 11.2, 4.67], [3.06, 0.68, 6.65], [11.89, 7.85, 2.64], [10.91, 4.63, 0.93], [4.74, 3.89, 12.42], [12.83, 7.51, 13.08], [10.74, 0.98, 5.07], [5.6, 9.35, 0.22], [0.46, 1.91, 9.41], [4.7, 8.5, 3.57], [12.52, 4.27, 4.09], [3.28, 1.68, 2.03], [8.79, 2.1, 2.09], [3.63, 11.97, 13.1], [0.46, 12.79, 8.4], [4.29, 0.58, 10.36], [8.73, 12.57, 2.18], [8.7, 4.33, 5.11], [0.05, 5.19, 0.5], [5.93, 0.81, 4.47], [8.37, 8.01, 4.95], [3.96, 3.72, 8.64], [5.11, 13.02, 1.86], [0.97, 4.44, 6.55], [14.41, 10.78, 12.31]], "Te": [[12.35, 3.21, 11.99], [9.38, 8.56, 0.19], [7.45, 5.92, 2.14], [1.7, 2.01, 13.23], [2.64, 11.22, 5.11], [7.93, 2.81, 10.09], [6.36, 0.37, 13.49], [11.22, 14.16, 9.81], [3.57, 5.39, 0.99], [11.47, 3.79, 8.08], [10.0, 10.23, 8.32], [3.88, 11.6, 8.79], [7.71, 1.3, 7.52], [1.85, 8.56, 0.37], [10.49, 14.19, 13.58], [11.06, 10.76, 11.42], [8.74, 3.86, 12.71], [7.57, 12.81, 10.33], [13.89, 9.69, 6.58], [0.33, 14.16, 12.53], [1.11, 7.38, 3.71], [6.95, 11.99, 5.67], [13.35, 1.51, 1.87], [11.8, 12.19, 0.68], [1.48, 5.72, 11.22], [4.3, 4.46, 4.91], [6.43, 7.0, 12.21], [3.07, 7.51, 7.33], [1.1, 12.22, 1.85], [10.15, 6.79, 10.37], [3.42, 8.5, 11.07], [12.08, 7.55, 6.54], [14.13, 6.7, 9.27]]}}, "density": {"method": "The volume that VASP's r²SCAN+rVV10 gave after the learned potential's quench.", "known_error": "It was about 4% under the measured density in 32 chalcogenide glasses and films.", "g_per_cm3": 5.13}, "thermal_conductivity": {"method": "Calculated by the harmonic theory of Allen and Feldman, in r²SCAN+rVV10 without spin, by our plane-wave PAW DFT code. That relaxed the cell's atoms again at its volume, to 0.003 eV/Å, and found its force constants by perturbation theory, at 300 eV and Γ. They were interpolated to 4×4×4 wavevectors, with the long-ranged forces of the Born charges. A mode's diffusivity sums its couplings to the others by the heat flux, and we gave that sum's delta function a Gaussian's standard deviation of 0.35 meV, which is four spacings of the lower half of the modes. The modes have Bose–Einstein statistics, and the structure is frozen at every temperature. Anharmonicity, the long free paths of sound waves, any electrons' heat and a film's interfaces are left out.", "known_error": "It usually reads low, and it failed its check on changes. For about 35 chalcogenide glasses and films at room temperature, it gave a median of about 0.75 of the measured value, and 0.6 to 1.15 for eight in ten. Most bulk selenides read about 0.7, as did Ge₂Sb₂Te₅, the best-measured film, while one laboratory's films and two Te-rich glasses mostly read high. It followed the changes among bulk Ge–Ga–Se glasses, but among like tellurides it did worse than assuming none. Other temperatures are unchecked, and many such glasses soften or crystallise below 600 K.", "at_300_k_w_per_m_k": 0.157, "along_x_y_and_z_at_300_k_w_per_m_k": [0.158, 0.168, 0.143], "by_temperature_w_per_m_k": {"100 K": 0.144, "150 K": 0.151, "200 K": 0.154, "250 K": 0.156, "300 K": 0.157, "400 K": 0.157, "500 K": 0.158, "600 K": 0.158}}, "dielectric_response": {"method": "Perturbation theory in r²SCAN+rVV10 by our DFT code, on one shifted k-point, with the ions' part from the harmonic modes at Γ. One soft mode can dominate that part in a cell.", "known_error": "These weren't checked against measurements, and defect levels in a quenched cell's gap can inflate them. In 99 chalcogenide cells the electronic constant was a median 6% above that of a method in VASP, and the static one 9%. In this cell, the program warned that the k-points may be too few for this response.", "electronic_dielectric_constant": 12.9, "static_dielectric_constant": 22.1, "mean_born_charges_e": {"Ge": 2.18, "Se": -1.83, "Te": -1.02}}, "run_times": ["r²SCAN+rVV10 relaxation, perturbation theory with a field and Allen–Feldman sums in our DFT code (100 atoms): 1,113 s on 16 vCPUs (AMD EPYC)."]}